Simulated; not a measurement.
{"reaction": "SiH3(hmds) → SiH2 + SiMe3(NHSiMe3)", "what": "Reductive elimination of H–hmds from (bis(trimethylsilyl)amino)silane, in the gas", "ligands": {"hmds": "bis(trimethylsilyl)amido"}, "about": "Each species is calculated as one uncharged molecule in vacuum, in its lowest form found, whatever its form in a real solid, liquid or vapour. Molecules are chosen to fill series, and some have never been made.", "series": ["Reductive elimination of H–hmds from MH3(hmds), in the gas", "Reductive elimination of H–X from SiH3X, in the gas"], "method": {"program": "The DFT code, in Gaussian basis sets, with all electrons and scalar relativity (X2C).", "structures": "Shapes, conformers and spins were searched with the learned potential OrbMol-v2. The lowest few of each spin were then relaxed in PBE0-D3(BJ), which also gave the harmonic vibrations. That used x2c-TZVPPall on C and H, and the energies' basis on other atoms.", "energies": "Single points on those structures, each with a search for lower electronic states, in x2c-TZVPPall (quadruple zeta from K on) with added diffuse functions, and with no counterpoise correction. Open shells are unrestricted, and so is a singlet where that lowers it. Each species has the spin that is lowest in ωB97M-V, which is the main method. ωB97M(2) is a double hybrid.", "CCSD(T)": "On restricted Hartree–Fock orbitals, in x2c-TZVPPall, plus MP2's change on going to x2c-QZVPPall with added diffuse functions. Hf to Hg instead have cc-pwCVTZ-PP and cc-pwCVQZ-PP, with core potentials. The valence is correlated, with any shells just under it, and the rest is frozen. It isn't extrapolated to a complete basis.", "thermal_terms": "An ideal gas at 1 bar, of rigid rotors with PBE0-D3(BJ)'s unscaled harmonic vibrations. The entropy of modes under about 100 cm⁻¹ is damped by Grimme's formula. Only one conformer counts, so entropies and free energies of floppy molecules are rough. All the methods share these terms, and the spin–orbit shift.", "charges_and_bond_orders": "Intrinsic charges and spin populations come from the DFT code's own form of intrinsic atomic orbitals, and bond orders are Wiberg–Mayer indices in similar orbitals.", "spin_orbit_coupling": "Only degenerate radicals' first-order lowering is counted, from their PBE0 orbitals, or for a free atom from the DFT code's built-in PBE atom."}, "check_against_measurements": "This reaction counts as unchecked, as the check had too few cases like it. On 16 measured enthalpies of reductive elimination (of H2, CH4, SiH4 or a halogen, mostly from groups 13 and 14), ωB97M-V is off by a mean of 11 kJ/mol (3.7%), and passes the marks that were set beforehand.", "check_of_the_search": "Of 139 random reactions that were searched again, with 2.5 times the effort and other random starts, 0 of 263 species and 2 of 32 saddles came out over 4 kJ/mol lower. The largest fall in a barrier was 41 kJ/mol (13%). The reaction enthalpies moved by a mean of 0.1 kJ/mol (0.04%). That leaves out 1 whose repeat hadn't ended.", "products_less_reactants": {"enthalpy_at_298_K_kJ_per_mol": {"ωB97M-V": 276.2, "PBE0-D3(BJ)": 288.7, "r²SCAN-D4": 295.3, "ωB97M(2)": 280.3, "CCSD(T)": 278.6}, "agreement": "The 5 values agree on its sign. They span 19 kJ/mol, or 7% of ωB97M-V's.", "its_parts_kJ_per_mol": {"ωB97M-V electronic energy": 284.3, "spin–orbit shift": 0.0, "PBE0-D3(BJ) zero-point energy": -13.6, "heating to 298 K": 5.5}, "PBE0-D3(BJ)_entropy_at_298_K_J_per_mol_K": 170, "ωB97M-V_Gibbs_energy_at_1_bar_kJ_per_mol": {"298 K": 225, "500 K": 190, "700 K": 156}, "D3(BJ)_dispersion's_part_of_PBE0's_value_kJ_per_mol": 18.9}, "barrier": {"path": "One step, in the reactant's spin, in which a hydrogen moves from the centre to the ligand, which leaves. No other mechanism was searched, and one may be faster.", "search": "It's the lowest found in 32 tries with the learned potential OrbMol-v2, refined in PBE0-D3(BJ). Only the potential's own saddle, which lies close by, was followed downhill to both sides.", "check_against_measurements": "This reaction counts as unchecked, as the check had too few cases like it. A check on 9 measured activation energies (of β-hydride elimination from alkyls of B, Al and Ga, and of the decay of SiH4, Si2H6 and GeH4) missed its marks, as only 5 gave a saddle in PBE0. With ωB97M-V added for such saddles, 9 of the same cases give one, and ωB97M-V is off by a mean of 10 kJ/mol (6.3%), and most on Si2H6, whose saddle lies under its products. Its changes between like molecules are 83% off, and too few are clear for a verdict.", "from_the_separate_reactants_to_the_saddle_without_tunnelling": {"enthalpy_at_298_K_kJ_per_mol": {"ωB97M-V": 295.6, "PBE0-D3(BJ)": 280.2, "r²SCAN-D4": 275.9, "ωB97M(2)": 297.3, "CCSD(T)": 294.4}, "agreement": "The 5 values agree on its sign. They span 21 kJ/mol, or 7% of ωB97M-V's.", "its_parts_kJ_per_mol": {"ωB97M-V electronic energy": 304.8, "spin–orbit shift": 0.0, "PBE0-D3(BJ) zero-point energy": -9.1, "heating to 298 K": -0.1}, "PBE0-D3(BJ)_entropy_at_298_K_J_per_mol_K": 1, "ωB97M-V_Gibbs_energy_at_1_bar_kJ_per_mol": {"298 K": 295, "500 K": 295, "700 K": 294}, "D3(BJ)_dispersion's_part_of_PBE0's_value_kJ_per_mol": -1.1}, "saddle_in_PBE0-D3(BJ)": {"imaginary_wavenumber_cm⁻¹": 1568, "breaking": [{"bond": "Si–H", "length_Å": 1.593, "order": 0.61}, {"bond": "Si–N", "length_Å": 1.938, "order": 0.8}], "forming": [{"bond": "N–H", "length_Å": 1.378, "order": 0.34}], "moving_hydrogen's_intrinsic_charge_e": 0.17, "centre's_intrinsic_charge_e": 0.28, "atoms_Å": "Si 0.000 0.000 0.000; H 1.568 0.069 0.273; H -0.753 1.234 -0.385; H -1.028 -0.867 0.661; C 1.712 3.070 -0.074; Si 1.197 2.384 1.587; C 2.458 2.935 2.854; C -0.477 3.039 2.099; N 1.121 0.625 1.452; Si 1.345 -0.521 2.774; C 1.331 -2.256 2.074; C -0.048 -0.305 4.001; C 2.999 -0.290 3.615; H 1.767 4.160 -0.018; H 1.012 2.812 -0.869; H 2.700 2.701 -0.359; H 3.448 2.520 2.661; H 2.537 4.025 2.804; H 2.167 2.676 3.873; H -0.473 4.132 2.086; H -1.270 2.701 1.430; H -0.727 2.719 3.112; H 2.093 -2.386 1.303; H 1.556 -2.954 2.884; H 0.368 -2.540 1.648; H 0.013 0.660 4.508; H -1.018 -0.365 3.502; H -0.015 -1.085 4.766; H 3.810 -0.265 2.883; H 3.178 -1.143 4.275; H 3.058 0.615 4.218"}}, "rates": {"method": "Transition-state theory for this one path, with no tunnelling or recrossing. It's capped where the step or its reverse would outrun the collisions of hard spheres 5 Å across. It's the forward rate alone, in the high-pressure limit, so a small molecule at a reactor's pressure can be far slower, and a surface far faster. The rates aren't checked against measurements, and an error of 10 kJ/mol changes one 8-fold at 300 °C. The methods share their entropies, whose error can be tenfold too, and isn't in the spread.", "200 °C": {"log10_of_the_rate_per_s": {"ωB97M-V": -19.5, "PBE0-D3(BJ)": -17.9, "r²SCAN-D4": -17.4, "ωB97M(2)": -19.7, "CCSD(T)": -19.4}, "spread_across_methods_in_powers_of_ten": 2.4, "in_ωB97M-V": {"set_by": "the saddle", "ΔH_kJ_per_mol": 295, "log10_of_the_prefactor_of_exp(−ΔH/RT)_per_s": 13.1}}, "300 °C": {"log10_of_the_rate_per_s": {"ωB97M-V": -13.8, "PBE0-D3(BJ)": -12.4, "r²SCAN-D4": -12.0, "ωB97M(2)": -13.9, "CCSD(T)": -13.7}, "spread_across_methods_in_powers_of_ten": 1.9, "in_ωB97M-V": {"set_by": "the saddle", "ΔH_kJ_per_mol": 295, "log10_of_the_prefactor_of_exp(−ΔH/RT)_per_s": 13.1}}, "400 °C": {"log10_of_the_rate_per_s": {"ωB97M-V": -9.7, "PBE0-D3(BJ)": -8.5, "r²SCAN-D4": -8.2, "ωB97M(2)": -9.8, "CCSD(T)": -9.6}, "spread_across_methods_in_powers_of_ten": 1.7, "in_ωB97M-V": {"set_by": "the saddle", "ΔH_kJ_per_mol": 295, "log10_of_the_prefactor_of_exp(−ΔH/RT)_per_s": 13.2}}}, "species": [{"species": "SiH3(hmds)", "name": "(bis(trimethylsilyl)amino)silane", "formula": "C6H21NSi3", "spin": "singlet", "starts_relaxed": {"by the learned potential": 32, "by DFT, until clearly higher": 2}, "in_PBE0-D3(BJ)": {"bonds_to_the_centre": [{"ligand": "H", "count": 3, "distances_Å": {"Si–H": 1.489}, "bond_order": 0.92, "relaxed_force_constant_N_per_m": 273, "ligand's_intrinsic_charge_e": -0.15}, {"ligand": "hmds", "count": 1, "distances_Å": {"Si–N": 1.73}, "bond_order": 0.88, "relaxed_force_constant_N_per_m": 393, "ligand's_intrinsic_charge_e": -0.34}], "angles_degrees": {"H–Si–H": [107, 108], "H–Si–N": [109, 112, 113]}, "centre's_charge_e": {"intrinsic": 0.78, "Bader": 2.83}, "dipole_moment_D": 0.98, "highest_filled_level_eV": -7.02, "orbital_gap_eV": 6.71, "zero_point_energy_kJ_per_mol": 668.9, "entropy_at_298_K_J_per_mol_K": 557, "strongest_harmonic_infrared_bands_[cm⁻¹,km/mol]": [[841, 165], [862, 156], [957, 613], [976, 602], [1273, 162]], "atoms_Å": "Si 0.000 0.000 0.000; H 0.992 -0.857 -0.706; H -0.350 1.116 -0.917; H -1.225 -0.816 0.215; C 2.004 2.994 0.278; Si 0.769 2.405 1.556; C 1.354 2.972 3.242; C -0.897 3.201 1.254; N 0.626 0.660 1.472; Si 1.295 -0.456 2.644; C 0.826 -2.204 2.154; C 0.610 -0.164 4.361; C 3.163 -0.333 2.664; H 2.098 4.083 0.296; H 1.707 2.703 -0.732; H 2.990 2.567 0.473; H 2.289 2.509 3.558; H 1.525 4.050 3.189; H 0.603 2.795 4.013; H -0.818 4.287 1.347; H -1.290 2.981 0.260; H -1.626 2.854 1.990; H 1.207 -2.491 1.173; H 1.257 -2.892 2.886; H -0.256 -2.354 2.158; H 1.014 0.730 4.835; H -0.478 -0.074 4.334; H 0.858 -1.017 4.998; H 3.569 -0.574 1.679; H 3.592 -1.032 3.386; H 3.506 0.669 2.929"}}, {"species": "SiH2", "name": "silylene", "formula": "H2Si", "spin": "singlet", "spins_tried": ["singlet", "triplet"], "starts_relaxed": {"by the learned potential": 14, "by DFT, until clearly higher": 6}, "in_PBE0-D3(BJ)": {"bonds_to_the_centre": [{"ligand": "H", "count": 2, "distances_Å": {"Si–H": 1.525}, "bond_order": 0.98, "relaxed_force_constant_N_per_m": 239, "ligand's_intrinsic_charge_e": -0.12}], "angles_degrees": {"H–Si–H": [91]}, "centre's_charge_e": {"intrinsic": 0.23, "Bader": 1.36}, "dipole_moment_D": 0.16, "highest_filled_level_eV": -6.89, "orbital_gap_eV": 3.77, "zero_point_energy_kJ_per_mol": 30.5, "entropy_at_298_K_J_per_mol_K": 208, "strongest_harmonic_infrared_bands_[cm⁻¹,km/mol]": [[1009, 74], [2042, 479]], "atoms_Å": "Si 0.000 0.000 0.000; H -1.239 -0.856 0.246; H 0.580 -1.053 -0.939"}}, {"species": "SiMe3(NHSiMe3)", "name": "hexamethyldisilazane", "formula": "C6H19NSi2", "smiles": "C[Si](C)(C)N[Si](C)(C)C", "spin": "singlet"}], "run_times": ["search over shapes, conformers and spins, with the learned potential OrbMol-v2, 3 runs (3 to 31 atoms): 11 to 109 s each on 4 vCPUs (AMD EPYC).", "PBE0-D3(BJ) relaxations and vibrations, in the DFT code, 2 runs (28 to 31 atoms): 81 to 124 s each on 16 vCPUs (AMD EPYC).", "single points in four functionals, with PBE0's charges and bond orders, in the DFT code, 3 runs (28 to 31 atoms): 120 to 142 s each on 16 vCPUs (AMD EPYC).", "PBE0-D3(BJ) relaxations and vibrations, in the DFT code (3 atoms): 23 s on 4 vCPUs (Intel Xeon).", "single points in four functionals, with PBE0's charges and bond orders, in the DFT code (3 atoms): 11 s on 4 vCPUs (AMD EPYC).", "CCSD(T) in a triple-zeta basis, and MP2 in a quadruple-zeta one, in the DFT code, 2 runs (31 atoms): 38 to 41 s each on one H200.", "CCSD(T) in a triple-zeta basis, and MP2 in a quadruple-zeta one, in the DFT code (3 atoms): 5 s on 4 vCPUs (AMD EPYC).", "CCSD(T) in a triple-zeta basis, and MP2 in a quadruple-zeta one, in the DFT code (28 atoms): 26 s on one H100.", "search for the saddle point, with the learned potential OrbMol-v2 (31 atoms): 608 s on 4 vCPUs (AMD EPYC).", "PBE0-D3(BJ) saddle search and vibrations, in the DFT code (31 atoms): 151 s on 16 vCPUs (AMD EPYC)."]}